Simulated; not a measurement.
{"formula": "ZnBeTe2", "space_group": "Cm", "property": "lattice thermal conductivity", "of": {"temperature_K": 300}, "method": {"name": "the phonons' Boltzmann equation with three-phonon, four-phonon and isotope scattering, and wave-like tunnelling between branches, on forces from r²SCAN+rVV10", "program": "The DFT code, phono3py 4.13 and FourPhonon 1.3, with our own scripts for the force constants", "known_error": "In our test of r²SCAN near 300 K on 44 crystals that are bonded in three dimensions, it lay typically 13% above single crystals' measured values and 50% above polycrystals', and one in ten was off by a factor of 2."}, "notes": ["Zn and Be are ordered here on sites with like surroundings, over which a real sample may mix them at random. The conductivity is the ordered model's. Scattering by disorder is left out, so the disordered alloy's may be several times lower, above all where it mixes unlike masses.", "The conductivity is a mean over directions, for the perfect lattice as it is at 0 K, whether or not that survives to this temperature.", "The force constants were fitted to the forces in 178 randomly displaced supercells, with Born charges found by perturbation theory with r²SCAN.", "The strongest bonds set the cubic forces' share, which says little of a loosely held atom.", "The carriers' medians are weighted by the heat that each mode carries, and that of the free path needn't be the product of the other two. These medians follow whichever modes still carry the heat, so more scattering can raise them.", "Branches are counted from the lowest at each wavevector.", "The phonons' mesh has 1,350 wavevectors, and a listed mode's share of the heat is that of all its equivalent wavevectors together. The modes nearest Γ also stand for the longer waves that the mesh misses, so their shares, and those of the lowest frequencies, depend on the mesh.", "The grains' walls are taken to scatter every phonon. The values by axis within one grain include tunnelling.", "An element's sites are numbered in the order in which the structure lists them.", "Wavevectors q are in the reciprocal axes of the conventional cell.", "The values leave out spin–orbit coupling.", "The remaining notes are on the crystal's structure and ground state.", "The gap in r²SCAN+rVV10 is typically 20 to 30% too narrow, by our tests.", "With spin–orbit coupling a gap in r²SCAN+rVV10 is usually too narrow, so it needn't be nearer the real one than the gap without."], "structure": {"cell": {"a": 13.708, "b": 4.135, "c": 7.194, "beta": 99.76}, "sites": [["Zn", "2a", 0, 0, 0], ["Zn", "2a", 0.2452, 0, 0.7389], ["Be", "2a", 0.4945, 0, 0.4875], ["Be", "2a", 0.7491, 0, 0.249], ["Te", "2a", 0.1941, 0, 0.074], ["Te", "2a", 0.439, 0, 0.7916], ["Te", "2a", 0.6757, 0, 0.5368], ["Te", "2a", 0.9306, 0, 0.3193]], "relaxed_in": "r²SCAN+rVV10", "starting_structure": "a calculated one from the Alexandria database"}, "values": {"conductivity_W_per_m_K": 16, "conductivity_by_axis_W_per_m_K": {"a": 14, "b": 18, "c": 16}, "isotopically_pure_conductivity_W_per_m_K": 17, "conductivity_in_100_nm_grains_W_per_m_K": 6.6, "conductivity_by_axis_within_one_100_nm_grain_W_per_m_K": {"a": 5.2, "b": 8.3, "c": 6.3}, "frequency_below_which_heat_is_carried_in_100_nm_grains_cm-1": {"50%": 64, "90%": 115}, "percent_of_heat_by_the_lowest_three_branches_in_100_nm_grains": 47, "lattice_thermal_diffusivity_mm2_per_s": 11, "isochoric_heat_capacity_MJ_per_m3_K": 1.49, "heat_carriers": {"median_free_path_nm": 180, "median_speed_km_per_s": 2.1, "median_lifetime_ps": 84, "percent_of_heat_capacity_that_carries_half_the_heat": 1.2}, "frequency_below_which_heat_is_carried_cm-1": {"50%": 39, "90%": 94}, "percent_of_heat_by_frequency_cm-1": {"0 to 20": 13, "20 to 40": 38, "40 to 60": 20, "60 to 80": 12, "80 to 100": 9, "100 to 120": 5, "over 120": 4}, "percent_of_heat_by_branch": {"1": 30, "2": 22, "3": 18, "4": 4, "5": 5, "6": 4, "7 to 24": 16}, "modes_that_carry_the_most_heat": [{"branch": 3, "at": "q = (0, 0, 1/9)", "equivalent_wavevectors": 2, "frequency_cm-1": 22, "speed_km_per_s": 4.3, "lifetime_ps": 320, "percent_of_heat": 2.2}, {"branch": 3, "at": "q = (0, 1/15, 0)", "equivalent_wavevectors": 2, "frequency_cm-1": 23, "speed_km_per_s": 4.2, "lifetime_ps": 240, "percent_of_heat": 1.6}, {"branch": 3, "at": "q = (0, 1/15, 1/9)", "equivalent_wavevectors": 4, "frequency_cm-1": 33, "speed_km_per_s": 4.3, "lifetime_ps": 140, "percent_of_heat": 1.6}, {"branch": 1, "at": "q = (1/5, 1/15, 0)", "equivalent_wavevectors": 4, "frequency_cm-1": 16, "speed_km_per_s": 2.6, "lifetime_ps": 380, "percent_of_heat": 1.6}, {"branch": 3, "at": "q = (1/5, 1/15, 0)", "equivalent_wavevectors": 4, "frequency_cm-1": 31, "speed_km_per_s": 4.1, "lifetime_ps": 150, "percent_of_heat": 1.6}, {"branch": 3, "at": "q = (1/5, 0, 0)", "equivalent_wavevectors": 2, "frequency_cm-1": 23, "speed_km_per_s": 4.6, "lifetime_ps": 210, "percent_of_heat": 1.5}, {"branch": 3, "at": "q = (1/5, 1/15, −1/9)", "equivalent_wavevectors": 4, "frequency_cm-1": 34, "speed_km_per_s": 4.0, "lifetime_ps": 150, "percent_of_heat": 1.4}, {"branch": 2, "at": "q = (1/5, 0, 0)", "equivalent_wavevectors": 2, "frequency_cm-1": 11, "speed_km_per_s": 2.3, "lifetime_ps": 720, "percent_of_heat": 1.3}], "heat_capacity_weighted_anharmonic_linewidth_percent_of_frequency": 0.57, "cubic_forces_at_classical_thermal_displacements_percent_of_harmonic": 19, "four_phonon_percent_of_heat_carrying_phonons_scattering": 10, "tunnelling_percent_of_conductivity": 0}, "ground_state": {"method": "r²SCAN+rVV10", "program": "dft", "energy_above_hull_meV_per_atom": 12, "magnetic_order": "none"}, "notes_on_the_results": {"notes": ["The conductivity would be 12% higher without four-phonon scattering, and 1% lower in the relaxation-time approximation.", "Our own correction for the longest sound waves, which phono3py's mesh samples poorly, gives 11% of the conductivity.", "By the fitted force constants, the lowest optical mode at Γ is 49 cm⁻¹, moving the atoms mostly along b, with 63% of its kinetic energy on Te (31% on Te2 and 24% on Te3) and 36% on Zn (21% on Zn1 and 16% on Zn2); and the lowest mode of the waves that double the cell, at the zone-boundary point q = (1, 0, 0), is 41 cm⁻¹, moving the atoms mostly along b, with 67% of its kinetic energy on Te (51% on Te2 and 14% on Te4) and 32% on Zn (31% on Zn1). A mode can be low because its atoms are heavy, so these shares needn't show which atom is held most loosely.", "A separate calculation of its harmonic spectrum, by frozen waves, found no imaginary mode at its own wavevectors."]}, "run_times": {"this_property": ["Drawing of randomly displaced supercells: 1 s on 4 vCPUs (AMD EPYC).", "r²SCAN+rVV10 single point, 142 runs: from 5 s (32 atoms, 12 k-points) to 32 s (40 atoms, 3×3×3 k-mesh) on 16 vCPUs, summing to 24 min.", "r²SCAN+rVV10 single point, 40 runs (24 atoms): from 14 s (2×2×2 k-mesh) to 23 s (12 k-points) on 4 vCPUs (AMD EPYC), summing to 12 min.", "r²SCAN DFPT permittivity and Born charges with their ground state (8 atoms, 80 k-points, further k-points of its own for the field's response): 41 s on 16 vCPUs (AMD EPYC).", "phono3py and FourPhonon, phonon Boltzmann transport with three-phonon scattering and randomly sampled four-phonon processes, after a fit of force constants to given forces (8 atoms, 1,350 three-phonon q-points): 5.0 min on 16 vCPUs (Intel Xeon).", "Together these used 8.7 vCPU-hours."]}}